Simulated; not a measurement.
{"formula": "Ta4WMn", "space_group": "P4/mmm", "property": "surface energy and work function", "of": {"face": "(1 0 0)", "termination": "half a plane of Ta2W, with Ta2Mn at 1.58 Å beneath it as cut"}, "method": {"name": "r²SCAN on a slab", "program": "dft", "known_error": "In our r²SCAN tests, work functions were 0.2 eV too low on average and up to 0.7 (37 faces of 16 crystals), and five elements' mean surface energies within 21% of measurement; compounds' are untested."}, "notes": ["The slab has no spin, so any moment that Mn would take up at the face is left out.", "The surface stress is rough: in our test on one face of a metal, it went from 0.8 to 1.9 N/m with the mesh and the thickness.", "The cut leaves half of one plane on each side, and a face that ends in a whole plane can have very different values.", "The cut breaks 29.0 Ta–Ta (2.87 to 3.17 Å), 12.9 Ta–Mn (2.69 Å), 12.9 Ta–W (2.76 Å) and 3.2 W–W (3.17 Å) bonds per nm², for the two new faces together.", "The slab is bare and stoichiometric. A learned potential (PET-OMat) chose its cut and starting positions, from which r²SCAN relaxed it. A reconstruction may have been missed, and no other thickness was tried.", "The values leave out spin–orbit coupling."], "values": {"surface_energy_J_per_m2": 3.36, "work_function_eV": 3.48, "tensile_surface_stress_averaged_over_directions_N_per_m": 2.7, "outer_atoms_move_out_from_slab_middle_A": {"Ta": -0.33, "W": -0.18}}, "structure": {"cell": {"a": 3.166, "c": 9.799}, "sites": [["Ta", "2g", 0, 0, 0.3485], ["Ta", "2h", 0.5, 0.5, 0.1645], ["W", "1a", 0, 0, 0], ["Mn", "1d", 0.5, 0.5, 0.5]], "relaxed_in": "r²SCAN", "starting_structure": "a calculated one from the Alexandria database", "slab": {"atoms": 60, "thickness_A": 15.8, "surface_cell": {"a": 3.17, "b": 19.6, "gamma": 90.0}}}, "ground_state": {"method": "r²SCAN", "program": "dft", "energy_above_hull_meV_per_atom": 29, "magnetic_order": "none"}, "notes_on_the_results": {"notes": ["Another cut of this face gives 3.34 J/m², as the mean of its two sides.", "Another cut of this face gives 3.33 J/m²."]}, "run_times": {"this_property": ["The learned potential PET-OMat, first guess at the structure, which DFT may not use (6 atoms): 7 s on 4 vCPUs (Intel Xeon).", "The learned potential PET-OMat, screening and relaxations of candidate slabs, 3 runs (at most 112 atoms): from 24 s (1 face) to 3.2 min (14 faces) on 16 vCPUs, summing to 4.8 min.", "r²SCAN relaxation in a fixed cell, 6 runs (cell with vacuum): from 13 s (12 atoms, 144 k-points, 4 steps) to 8.1 min (60 atoms, 24 k-points, 7 steps) on 16 vCPUs, summing to 16 min.", "r²SCAN single point, 7 runs: from 32 s (12 atoms, 1,134 k-points) to 3.8 min (60 atoms, 54 k-points, cell with vacuum) on 16 vCPUs (Intel Xeon), summing to 10 min.", "r²SCAN single point, 4 runs: from 18 s to 56 s (both of those: 6 atoms, 2,268 k-points) on 4 vCPUs, summing to 2.5 min.", "Together these used 8.4 vCPU-hours.", "These runs were for 6 cuts of its faces together."]}}